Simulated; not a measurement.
{"formula": "Ca2HfO4", "space_group": "Pbam", "property": "pair of antisites", "of": {"defect": "Ca and Hf on each other's sites", "charge": 0}, "method": {"name": "r²SCAN supercell, relaxed in a fixed cell", "program": "dft", "known_error": "It wasn't checked against measurement; in our tests larger cells changed it by up to 0.52 eV, and may change it by more where the two atoms aren't neighbours or leave their sites."}, "notes": ["Two nearby atoms of unlike elements, from among Ca and Hf, were exchanged in a supercell of 84 atoms that repeats every 11.3 Å, and all atoms were relaxed in the fixed cell.", "Only the neutral defect was calculated, though in a crystal with a gap a charged one may cost less.", "The values leave out spin–orbit coupling.", "The remaining notes are on the crystal's structure and ground state.", "The gap in r²SCAN is typically 20 to 30% too narrow, by our tests."], "caution": "The crystal's structure or ground state is in some doubt; see the notes after the results.", "structure": {"cell": {"a": 5.709, "b": 9.847, "c": 3.263}, "sites": [["Ca", "4g", 0.0668, 0.3195, 0], ["Hf", "2b", 0, 0, 0.5], ["O", "4g", 0.2278, 0.0444, 0], ["O", "4h", 0.1378, 0.8065, 0.5]], "relaxed_in": "r²SCAN", "starting_structure": "a calculated one from the Materials Project"}, "values": {"energy_to_exchange_two_nearby_atoms_eV": 1.33}, "ground_state": {"method": "r²SCAN", "program": "dft", "energy_above_hull_meV_per_atom": 3, "magnetic_order": "none"}, "notes_on_the_results": {"notes": ["The cheapest pair is Ca–Hf (3.46 Å), whose exchange takes 1.33 eV.", "The mean distance to the atoms that were nearest to each site goes from 2.38 to 2.15 Å with Hf on Ca's site (6 O, which end at 2.04 to 2.21 Å) and from 2.11 to 2.33 Å with Ca on Hf's site (6 O, which end at 2.23 to 2.42 Å). The only distance that shortens by 0.4 Å or more, to under 3.6 Å, is O–O, from 3.23 to 2.81 Å.", "The crystal's gap in r²SCAN is 4.37 eV, and the swap leaves no level deep in it, and no free electrons or holes. Its filled levels lie up to about 0.2 eV above the valence band.", "A learned potential (PET-OMat) gave DFT its first guesses, and found no other low minimum by pushing the atoms around this pair, leaving aside any in which it goes back. Also relaxed: Ca–Hf (3.56 Å), 0.25 eV higher.", "The remaining notes are on the crystal's structure and ground state.", "Learned potentials relaxed some other structures of this formula and put them higher, and DFT didn't calculate them, so one may still be lower."]}, "run_times": {"this_property": ["The learned potential PET-OMat, relaxations of a supercell with an antisite pair (84 atoms, 2 defect positions): 39 s on 16 vCPUs (AMD EPYC).", "r²SCAN relaxation in a fixed cell, 3 runs (84 atoms, 9 k-points): from 41 s (4 steps) to 61 s (5 steps) on 16 vCPUs (AMD EPYC), summing to 2.5 min.", "r²SCAN single point, 5 runs (84 atoms): from 52 s (16 k-points) to 74 s (9 k-points, spin-polarised) on 16 vCPUs (AMD EPYC), summing to 5.3 min.", "r²SCAN single point, 2 runs (14 atoms): 10 s (96 k-points) and 25 s (54 k-points) on 4 vCPUs (AMD EPYC).", "Together these used 2.3 vCPU-hours.", "Its runs, timed or not, include those on the perfect crystal."]}}